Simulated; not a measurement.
{"material": "amorphous SiO₂/largely crystalline HfO₂ with an oxide layer of 75% Gd and 25% In", "family": "dipole layers between amorphous silica and largely crystalline hafnia", "design": {"dopant": "Gd", "codopant": "In", "share": 25}, "added_cations_1e14_per_cm2": {"Gd": 5.44, "In": 1.81}, "method": "Learned potentials made this structure. NEP89 quenched the two films, and PET-MAD relaxed them, and then, with every mass set to 25 u, melted the middle of the stack at 5000 K, held it at 3200 K for 4.5 ps, cooled it to 1400 K in 9 ps and then to 100 K, and relaxed it. r²SCAN in VASP at 420 eV (PAW, Γ point, dipole correction) then relaxed it for up to 12 steps, towards 0.12 eV/Å. Atoms tagged 0 stayed where the potentials put them, and those tagged 2 moved as one body. A threshold shift is the vacuum step of a blank, which is the same stack with a layer of HfO₂, less this stack's. The learned potential is poor for open 4f shells, so it melted Y in place of Gd, and only the DFT relaxation tells the two apart. There Gd is trivalent, with its 4f electrons held in the core, so their levels are left out of the gap. Our DFT code has no PAW file of Eu, Gd or Yb with 4f in the core, so VASP calculated these cells. The undoped ones are our DFT code's.", "check_against_measurements": "This method missed its check: for six elements, differences between mean shifts were 0.32 V off, where 0.25 was allowed and predicting no change gives 0.44. That supports a large change's direction, and not its size. The other quantities are unchecked. Measured with Gd alone, in other stacks: about −0.35 V from a cap of unknown dose, though +0.11 V without the gate's silicon overlayer (Caraveo-Frescas et al., Applied Physics Letters, 2012). No measured shift was compared for In.", "limits": "There is no silicon channel, gate metal or fixed charge, and the layer was put at the interface by hand. The potentials have no explicit long-range electrostatics. PET-MAD's energies favour large dipoles more than r²SCAN's do, so it probably exaggerates differences between layers. The slab's free faces can set its gap. The melt's height is fixed by an assumed volume for each oxide, which the added thickness mostly repeats.", "note": "This is one small glass. Its step scatters from glass to glass by 0.6 to 1.2 V, depending on the layer, so only the mean of many is a prediction. A state's shares are of its weight inside VASP's PAW spheres, and another division would give other shares.", "zero_of_the_shifts": "The blank only adds HfO₂ to HfO₂, which should shift nothing, yet its vacuum step lies 0.26 ± 0.05 V from that of the stack with no layer, for an unknown cause. So the zero of these shifts is unsure by about that much, and those from the blank were mostly more negative than the measured ones.", "threshold_shift_of_all_cells_V": {"mean": -0.324, "standard_error": 0.075, "cells": 127, "mean_from_the_stack_with_no_layer": -0.064}, "r2SCAN": {"vacuum_step_hafnia_less_silica_eV": -1.842, "slab_gap_eV": 3.99, "highest_filled_state_shares": {"Si": 0.0, "O": 0.92, "Hf": 0.07, "Gd": 0.0, "In": 0.0}, "lowest_empty_state_shares": {"Si": 0.0, "O": 0.15, "Hf": 0.85, "Gd": 0.0, "In": 0.0}, "threshold_shift_V": 1.221, "largest_force_left_eV_per_angstrom": 0.096, "dopants": {"Gd": {"effective_coordination_number": 5.53, "oxygen_bond_angstrom": 2.291, "share_of_its_oxygens_on_Si": 0.4, "share_of_its_oxygens_on_Hf": 0.64}, "In": {"effective_coordination_number": 4.3, "oxygen_bond_angstrom": 2.074, "share_of_its_oxygens_on_Si": 0.88, "share_of_its_oxygens_on_Hf": 0.38}}, "Si_O_Si_bridges": 41, "oxygens_on_one_Si": 14, "O_O_bonds": 0}, "structure_from_the_learned_potentials": {"cell_angstrom": [10.5, 10.5, 29.0], "elements": "Si O O Si Si O O O O Si O O O Si O Si O Si O O O O Si O Si Si Si Si O O Si O O O Si Si Si Si O O O O Si O O O Si O O O O O O O O Si O O O O O O O O O Si O Si O Si O Si O O O Hf O O Hf O Hf Hf Hf O O Hf Hf O Hf O O O Hf O Hf O O O O O Hf Hf O O Hf O Hf O O O O O O Hf Hf O O Hf O O O O O Hf O Hf O O O Hf O Hf O O O Hf Hf O O Hf O O O O O O O Gd Gd O O In O O O O In Gd Gd Gd O Gd O O", "tags": "01111010111010101101110001110011001101001000010100111111110111100010000121221121212121122221121111212221221111211112212212112222221221121211212111111111111111111111", "positions_angstrom": [[6.169, 8.598, 8.419], [0.398, 10.474, 11.728], [9.697, 3.136, 9.727], [9.345, 0.369, 11.42], [6.518, 4.412, 15.357], [3.147, 6.063, 6.66], [3.325, 6.936, 13.879], [7.966, 6.501, 5.917], [5.559, 7.902, 9.786], [7.463, 9.122, 12.964], [10.047, 2.87, 14.658], [3.481, 0.656, 8.08], [4.868, 4.22, 15.409], [1.668, 5.991, 7.35], [7.946, 7.169, 10.572], [1.436, 3.488, 6.051], [2.438, 9.24, 12.99], [1.704, 0.208, 12.638], [7.749, 8.847, 8.611], [0.368, 5.237, 13.973], [4.896, 1.264, 10.117], [1.682, 7.144, 11.614], [9.06, 3.06, 6.397], [9.16, 4.525, 7.041], [2.323, 1.757, 8.268], [9.873, 4.142, 10.989], [7.04, 4.762, 12.494], [0.897, 6.853, 10.188], [2.502, 4.258, 5.038], [5.231, 5.897, 5.26], [8.809, 7.824, 9.367], [7.128, 5.306, 14.101], [0.892, 1.212, 8.789], [1.892, 6.64, 8.83], [6.399, 7.291, 11.05], [0.546, 3.652, 13.662], [6.396, 6.218, 6.404], [2.113, 7.613, 13.118], [6.425, 4.864, 7.341], [9.197, 1.808, 7.43], [6.186, 8.345, 12.276], [5.918, 7.503, 7.26], [6.14, 3.351, 6.764], [2.119, 2.193, 6.715], [5.834, 2.175, 7.834], [2.813, 2.7, 9.481], [3.899, 4.96, 5.688], [6.311, 3.343, 12.755], [10.445, 3.09, 5.456], [4.702, 3.563, 6.015], [1.731, 5.84, 16.387], [2.81, 1.068, 11.804], [0.069, 5.485, 10.421], [0.401, 3.476, 12.066], [6.108, 5.801, 11.65], [3.626, 2.114, 10.782], [3.904, 3.432, 11.613], [9.135, 0.61, 9.828], [7.493, 2.953, 5.882], [9.624, 6.049, 16.171], [8.283, 8.173, 13.923], [10.326, 8.098, 9.958], [7.024, 2.865, 15.439], [9.209, 6.753, 8.248], [0.376, 6.528, 6.43], [5.028, 0.92, 8.498], [8.398, 9.612, 11.744], [9.854, 1.72, 8.913], [5.696, 10.062, 7.998], [9.309, 6.097, 6.8], [1.32, 4.409, 7.411], [0.52, 6.128, 15.292], [7.472, 10.18, 22.144], [7.262, 0.462, 18.932], [2.218, 2.445, 23.91], [5.722, 3.816, 22.434], [7.21, 8.278, 18.124], [4.029, 6.058, 18.024], [3.974, 6.4, 23.537], [2.334, 8.848, 20.343], [2.222, 3.815, 22.437], [5.788, 9.804, 18.301], [9.221, 9.066, 22.437], [5.742, 8.776, 20.268], [5.724, 5.254, 23.961], [7.685, 2.329, 19.523], [0.688, 7.616, 19.851], [7.47, 7.654, 21.953], [0.474, 6.401, 23.537], [0.469, 7.653, 21.953], [9.222, 7.696, 23.91], [7.776, 5.559, 19.008], [2.434, 10.244, 18.03], [5.724, 0.005, 23.96], [2.175, 5.0, 18.442], [5.688, 3.458, 20.267], [0.184, 5.897, 18.856], [9.252, 3.666, 20.335], [2.219, 7.695, 23.912], [3.965, 8.707, 18.192], [2.221, 9.065, 22.438], [7.474, 6.401, 23.536], [3.966, 7.653, 21.954], [9.088, 9.131, 16.349], [0.472, 1.152, 23.535], [0.472, 10.179, 22.147], [0.354, 2.469, 19.76], [6.855, 5.296, 16.699], [1.987, 1.2, 19.513], [0.785, 3.551, 17.918], [0.468, 2.403, 21.951], [6.228, 2.874, 17.973], [3.06, 1.41, 16.863], [9.272, 4.832, 17.887], [7.332, 7.341, 19.897], [9.222, 0.004, 23.96], [3.965, 2.403, 21.951], [5.657, 4.772, 18.54], [0.474, 4.93, 22.148], [2.222, 0.004, 23.961], [2.157, 3.686, 20.257], [5.719, 2.446, 23.906], [2.34, 6.328, 19.95], [3.978, 7.51, 19.833], [2.225, 5.253, 23.962], [3.972, 1.152, 23.535], [9.219, 2.446, 23.906], [3.972, 4.93, 22.147], [5.72, 7.696, 23.909], [9.222, 3.817, 22.435], [5.61, 0.244, 16.531], [7.473, 1.153, 23.533], [3.971, 10.179, 22.147], [9.498, 1.08, 19.81], [2.672, 9.249, 16.047], [5.721, 9.067, 22.436], [3.754, 2.314, 19.846], [7.467, 2.405, 21.95], [4.426, 0.662, 19.011], [4.918, 2.118, 16.537], [9.223, 5.255, 23.96], [9.215, 8.374, 20.128], [7.473, 4.932, 22.145], [5.534, 8.139, 15.601], [4.595, 1.608, 14.565], [0.887, 7.541, 14.404], [0.571, 0.474, 17.124], [4.67, 9.915, 14.623], [9.272, 9.918, 18.333], [2.063, 3.332, 14.228], [6.744, 10.402, 13.72], [7.508, 1.874, 13.71], [5.588, 6.218, 20.032], [8.795, 2.944, 17.962], [3.806, 3.607, 18.242], [1.262, 0.659, 14.135], [4.075, 3.354, 13.579], [1.159, 2.231, 16.026], [7.661, 7.536, 15.847], [3.648, 7.225, 16.104], [8.879, 1.619, 12.289], [0.485, 9.507, 15.429], [8.486, 4.54, 11.784], [0.84, 8.796, 18.276]]}, "structure_after_r2SCAN": {"cell_angstrom": [10.5, 10.5, 29.0], "elements": "Si O O Si Si O O O O Si O O O Si O Si O Si O O O O Si O Si Si Si Si O O Si O O O Si Si Si Si O O O O Si O O O Si O O O O O O O O Si O O O O O O O O O Si O Si O Si O Si O O O Hf O O Hf O Hf Hf Hf O O Hf Hf O Hf O O O Hf O Hf O O O O O Hf Hf O O Hf O Hf O O O O O O Hf Hf O O Hf O O O O O Hf O Hf O O O Hf O Hf O O O Hf Hf O O Hf O O O O O O O Gd Gd O O In O O O O In Gd Gd Gd O Gd O O", "tags": "01111010111010101101110001110011001101001000010100111111110111100010000121221121212121122221121111212221221111211112212212112222221221121211212111111111111111111111", "positions_angstrom": [[6.169, 8.598, 8.419], [0.524, 10.5, 11.612], [9.745, 3.163, 9.661], [9.453, 0.363, 11.378], [6.688, 4.488, 15.178], [3.147, 6.063, 6.66], [3.676, 7.12, 13.648], [7.966, 6.501, 5.917], [5.568, 7.93, 9.802], [7.682, 9.05, 12.879], [10.306, 3.011, 14.591], [3.481, 0.656, 8.08], [5.042, 4.301, 15.199], [1.668, 5.991, 7.35], [7.98, 7.176, 10.552], [1.436, 3.488, 6.051], [2.551, 9.334, 12.892], [1.811, 0.292, 12.525], [7.749, 8.847, 8.611], [0.686, 5.297, 13.778], [4.937, 1.287, 10.1], [1.796, 7.221, 11.54], [9.06, 3.06, 6.397], [9.16, 4.525, 7.041], [2.323, 1.757, 8.268], [9.983, 4.162, 10.907], [7.168, 4.782, 12.358], [0.941, 6.906, 10.167], [2.502, 4.258, 5.038], [5.231, 5.897, 5.26], [8.835, 7.845, 9.352], [7.328, 5.342, 13.938], [0.892, 1.212, 8.789], [1.892, 6.64, 8.83], [6.437, 7.302, 11.032], [0.782, 3.696, 13.516], [6.396, 6.218, 6.404], [2.346, 7.688, 12.993], [6.425, 4.864, 7.341], [9.197, 1.808, 7.43], [6.303, 8.357, 12.276], [5.918, 7.503, 7.26], [6.14, 3.351, 6.764], [2.119, 2.193, 6.715], [5.834, 2.175, 7.834], [2.846, 2.751, 9.416], [3.899, 4.96, 5.688], [6.45, 3.356, 12.607], [10.445, 3.09, 5.456], [4.702, 3.563, 6.015], [2.104, 5.747, 16.203], [2.895, 1.194, 11.738], [0.141, 5.534, 10.402], [0.535, 3.468, 11.94], [6.158, 5.799, 11.585], [3.699, 2.213, 10.7], [4.043, 3.556, 11.454], [9.132, 0.627, 9.814], [7.493, 2.953, 5.882], [9.998, 5.994, 16.08], [8.558, 8.047, 13.722], [10.357, 8.132, 9.924], [7.205, 2.951, 15.297], [9.209, 6.753, 8.248], [0.376, 6.528, 6.43], [5.028, 0.92, 8.498], [8.536, 9.573, 11.624], [9.854, 1.72, 8.913], [5.696, 10.062, 7.998], [9.309, 6.097, 6.8], [1.32, 4.409, 7.411], [0.864, 6.084, 15.164], [7.917, 10.265, 21.866], [7.624, 0.526, 18.704], [2.663, 2.529, 23.631], [6.167, 3.901, 22.156], [7.638, 8.364, 17.92], [4.388, 6.092, 17.887], [4.419, 6.484, 23.259], [2.757, 8.949, 20.051], [2.667, 3.899, 22.158], [6.182, 9.839, 18.034], [9.666, 9.151, 22.159], [6.166, 8.833, 20.019], [6.169, 5.339, 23.682], [8.066, 2.367, 19.278], [1.124, 7.683, 19.586], [7.915, 7.739, 21.674], [0.919, 6.486, 23.259], [0.914, 7.738, 21.674], [9.666, 7.78, 23.632], [8.183, 5.64, 18.719], [2.846, 10.267, 17.852], [6.168, 0.089, 23.682], [2.577, 5.042, 18.305], [6.119, 3.531, 20.048], [0.654, 5.962, 18.666], [9.726, 3.785, 20.011], [2.664, 7.779, 23.634], [4.395, 8.741, 17.964], [2.666, 9.15, 22.16], [7.918, 6.486, 23.258], [4.411, 7.738, 21.675], [9.415, 9.216, 16.112], [0.917, 1.236, 23.256], [0.917, 10.264, 21.868], [0.797, 2.436, 19.572], [6.957, 5.396, 16.504], [2.437, 1.252, 19.329], [1.149, 3.589, 17.818], [0.913, 2.488, 21.672], [6.562, 2.906, 17.796], [3.411, 1.417, 16.661], [9.751, 4.784, 17.834], [7.752, 7.393, 19.648], [9.667, 0.089, 23.682], [4.41, 2.488, 21.673], [6.034, 4.832, 18.324], [0.918, 5.015, 21.869], [2.667, 0.088, 23.683], [2.61, 3.74, 20.03], [6.164, 2.531, 23.628], [2.764, 6.41, 19.782], [4.408, 7.553, 19.593], [2.67, 5.338, 23.684], [4.417, 1.237, 23.257], [9.664, 2.531, 23.628], [4.417, 5.014, 21.869], [6.164, 7.78, 23.63], [9.667, 3.902, 22.156], [5.978, 0.299, 16.314], [7.918, 1.237, 23.255], [4.416, 10.264, 21.869], [9.851, 1.159, 19.658], [3.104, 9.302, 15.863], [6.166, 9.152, 22.158], [4.2, 2.358, 19.59], [7.912, 2.49, 21.672], [4.83, 0.697, 18.763], [5.265, 2.135, 16.35], [9.668, 5.339, 23.682], [9.655, 8.432, 19.889], [7.918, 5.016, 21.866], [5.905, 8.187, 15.469], [4.955, 1.632, 14.355], [1.239, 7.526, 14.344], [0.948, 0.521, 17.063], [4.906, 9.887, 14.392], [9.626, 9.977, 18.128], [2.307, 3.341, 14.029], [7.05, 10.329, 13.688], [7.548, 1.848, 13.597], [6.026, 6.288, 19.796], [9.138, 2.936, 17.702], [4.193, 3.636, 18.003], [1.391, 0.754, 14.019], [4.299, 3.377, 13.409], [1.444, 2.308, 15.904], [8.027, 7.506, 15.708], [4.033, 7.207, 15.914], [9.051, 1.588, 12.31], [0.877, 9.526, 15.315], [8.599, 4.556, 11.668], [1.289, 8.753, 17.944]]}, "run_times": ["melt and quench of 2 cells with the learned potential PET-MAD, 64 runs (164 atoms): 2,525 to 8,018 s each on 4 vCPUs (AMD EPYC, Intel Xeon).", "r²SCAN relaxation in VASP, 128 runs (164 atoms): 1,011 to 12,956 s each on 16 vCPUs (AMD EPYC, Intel Xeon).", "HSE06 single point in VASP, 4 runs (164 atoms): 1,352 to 2,880 s each on 16 vCPUs (AMD EPYC)."]}